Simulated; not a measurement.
{"material": "ZrO2 with Y on 12.5% of the cation sites and compensating vacancies on 3.12% of the O sites, with the dopants clustered on neighbouring sites, stress-free", "wanted": "its permittivity, stiffness and piezoelectric constants", "series": ["ZrO2 with 4 Y on cation sites and 2 anion vacancies, in a cell of 32 formula units, stress-free: the dopants' arrangement changes", "ZrO2 with 4 X on cation sites and 2 anion vacancies, in a cell of 32 formula units, with the dopants clustered on neighbouring sites, stress-free: the element X changes"], "method": "Plane-wave PAW DFT in our DFT code, at 0 K, in a neutral periodic cell of 32 formula units, Zr28Y4O62, with a smooth cutoff centred at 570 eV (510 in HSE06). Structures were searched with the learned potential PET-MAD, and relaxed on the forces of r²SCAN+rVV10. Vacancies and guest anions are on the lowest sites that a search of each stress-free phase found. The search for the tetragonal phase leans against forms in which Hf and Zr lose their eighth bond, so such a form can lie lower. The cell's edges are relaxed and its angles held, but for the monoclinic one. Values in r²SCAN, PBEsol, LDA and HSE06 are each relaxed again in that functional, on its own lattice. Gaps are between the last filled and the first empty level on four k-points that include Γ, after a search for lower electronic states. Optical permittivities and Born charges are by perturbation theory, on k-points that our DFT code refines. The ions' harmonic response, the stiffness and the Berry phases are by finite differences on the k-point (¼, ¼, ¼), and in HSE06 on those four points.", "definitions": "Permittivities are relative and at fixed strain, stiffnesses are at fixed field, and piezoelectric constants are the proper ones. All are those of one domain, with no part from moving walls, hopping defects or a change of phase. Axes 1, 2 and 3 are x, y and z, which lie along or near each cell's a, b and c. In the polar phase a is the long axis, and c points along the polarisation as counted from the fluorite structure. The tetragonal phase has a cell like the fluorite's, and its fourfold axis is that of its largest shift, which is usually a. d33f is along c, with the plane across it clamped. A mean is a third of the trace. The effective polar frequency is that at which one vibration with all the Born charges' strength would give the ions' part of the permittivity. The shifts are means along axis 3, for a field or a strain along it, and linearity is tested only there. Coordinations are Hoppe's effective ones.", "known_errors": ["Mean errors of r²SCAN+rVV10 against measurements at room temperature, with marks that were set beforehand: monoclinic and polar fluorites' static permittivity, 17% on 4 values (mark 25%); bulk yttria-stabilised zirconia's static permittivity, 21% on 4 values (mark 20%) and 44% on 1 change with doping, which misses; doped tetragonal and cubic films' static permittivity, 41% on 6 values (mark 25%), which misses; yttria-stabilised zirconia's optical permittivity, 9% on 1 value (mark 10%).", "For HfO2 and its alloys alone, the sizes were off by these amounts: static permittivity −31 to +145% (8 values).", "For ZrO2 and its alloys alone, the sizes were off by these amounts: static permittivity −11 to +27% (6 values); optical permittivity +9% (1 value).", "Laboratories differ by up to about half on these permittivities. Stiffnesses, piezoelectric constants, strained films and uncompensated vacancies weren't checked against measurements.", "Against denser k-meshes, in one or two doped cells, the semilocal permittivities, stiffnesses and e33 moved by 0.2% at most, and the shears' e by under 2%, but the one k-point splits tetragonal HfO2's two equal principal values by up to 6%.", "In 16 polar cells VASP, along our DFT code's patterns of shifts, differed on average by 2.9% in the ions' part of ε33, 3.7% in e33 and 0.6% in C33.", "In 3 doped hafnias, the standard deviation between two or three quasi-random arrangements was 0 to 2% in the monoclinic phase's mean static permittivity, 1 to 5% in the polar one's, 18 to 39% in the tetragonal one's and 7 to 43% in e33.", "In 5 doped zirconias, the standard deviation between two or three quasi-random arrangements was 0 to 1% in the monoclinic phase's mean static permittivity, 1 to 10% in the polar one's, 2 to 7% in the tetragonal one's and 3 to 32% in e33."], "doubts": ["Some of these results are doubtful; see the notes after them."], "phases": {"polar orthorhombic (Pca2₁)": {"mean_static_permittivity": {"r²SCAN+rVV10": 27.9, "r²SCAN": 28.9, "PBEsol": 29.3, "LDA": 28.0, "HSE06": 27.8}, "static_permittivity_11_22_33": {"r²SCAN+rVV10": [22.6, 27.5, 33.7], "r²SCAN": [23.2, 28.7, 34.9], "PBEsol": [24.1, 29.3, 34.4], "LDA": [22.6, 27.4, 34.0], "HSE06": [22.5, 27.6, 33.3]}, "mean_optical_permittivity": {"r²SCAN+rVV10": 4.87, "r²SCAN": 4.85, "PBEsol": 5.31, "LDA": 5.3, "HSE06": 4.52}, "e33_C_per_m2": {"r²SCAN+rVV10": -0.19, "r²SCAN": -0.05, "PBEsol": -0.14, "LDA": -0.22, "HSE06": 0.0}, "e31_C_per_m2": {"r²SCAN+rVV10": -0.26, "r²SCAN": -0.57, "PBEsol": -0.17, "LDA": 0.51, "HSE06": -0.68}, "e32_C_per_m2": {"r²SCAN+rVV10": -0.98, "r²SCAN": -1.04, "PBEsol": -0.88, "LDA": -0.67, "HSE06": -0.97}, "e15_C_per_m2": {"r²SCAN+rVV10": 0.18, "r²SCAN": 0.12, "PBEsol": 0.2, "LDA": 0.28, "HSE06": 0.09}, "e24_C_per_m2": {"r²SCAN+rVV10": 0.86, "r²SCAN": 0.87, "PBEsol": 0.88, "LDA": 0.95, "HSE06": 0.8}, "d33_pm_per_V": {"r²SCAN+rVV10": 0.5, "r²SCAN": 1.2, "PBEsol": 0.5, "LDA": -0.4, "HSE06": 1.2}, "d31_pm_per_V": {"r²SCAN+rVV10": 0.3, "r²SCAN": -0.9, "PBEsol": 0.5, "LDA": 2.8, "HSE06": -1.5}, "d32_pm_per_V": {"r²SCAN+rVV10": -2.7, "r²SCAN": -2.8, "PBEsol": -2.7, "LDA": -2.5, "HSE06": -2.4}, "d15_pm_per_V": {"r²SCAN+rVV10": 2.9, "r²SCAN": 2.0, "PBEsol": 3.3, "LDA": 4.3, "HSE06": 1.5}, "d24_pm_per_V": {"r²SCAN+rVV10": 12.5, "r²SCAN": 12.9, "PBEsol": 13.6, "LDA": 14.1, "HSE06": 11.4}, "d33f_pm_per_V": {"r²SCAN+rVV10": -0.42, "r²SCAN": -0.05, "PBEsol": -0.3, "LDA": -0.5, "HSE06": 0.05}, "C11_C22_C33_GPa": {"r²SCAN+rVV10": [336, 394, 393], "r²SCAN": [317, 388, 387], "PBEsol": [327, 381, 378], "LDA": [356, 407, 403], "HSE06": [316, 399, 397]}, "C23_C13_C12_GPa": {"r²SCAN+rVV10": [138, 112, 137], "r²SCAN": [134, 103, 127], "PBEsol": [135, 111, 134], "LDA": [147, 126, 149], "HSE06": [135, 99, 125]}, "C44_C55_C66_GPa": {"r²SCAN+rVV10": [69, 62, 90], "r²SCAN": [68, 58, 86], "PBEsol": [65, 59, 86], "LDA": [67, 65, 91], "HSE06": [70, 58, 87]}, "Hill_bulk_and_shear_moduli_GPa": {"r²SCAN+rVV10": [209, 90], "r²SCAN": [200, 87], "PBEsol": [204, 85], "LDA": [222, 90], "HSE06": [201, 89]}, "gap_eV": {"r²SCAN+rVV10": 4.24, "r²SCAN": 4.27, "PBEsol": 3.77, "LDA": 3.77, "HSE06": 5.42}, "lattice_constants_A": {"r²SCAN+rVV10": [5.258, 5.108, 5.139], "r²SCAN": [5.276, 5.118, 5.151], "PBEsol": [5.242, 5.096, 5.125], "LDA": [5.194, 5.062, 5.087], "HSE06": [5.258, 5.102, 5.134]}, "what_explains_them_in_r²SCAN+rVV10": {"volume_per_cation_site_A3": 34.51, "density_g_per_cm3": 5.868, "by_element": {"Y": {"coordination": 6.6, "bond_A": 2.273, "bader_charge_e": 2.24, "mean_born_charge_e": 3.97, "shift_against_O_pm_per_MV_per_cm": 1.32, "shift_against_O_pm_per_percent_of_strain": -0.71}, "Zr": {"coordination": 6.5, "bond_A": 2.143, "bader_charge_e": 2.68, "mean_born_charge_e": 5.31, "shift_against_O_pm_per_MV_per_cm": 1.29, "shift_against_O_pm_per_percent_of_strain": -0.31}, "O": {"coordination": 3.4, "bond_A": 2.155, "bader_charge_e": -1.36, "mean_born_charge_e": -2.66}}, "largest_shear_stress_that_the_held_shape_leaves_GPa": 0.2, "anions'_mean_polar_shift_A": 0.207, "vacancies'_and_guest_anions'_sites": [{"what": "anion vacancy", "bonded_sites": ["Y", "Zr", "Zr"], "nearest_dopant_A": 2.0, "nearest_vacancy_A": 5.8}, {"what": "anion vacancy", "bonded_sites": ["Y", "Y", "Zr"], "nearest_dopant_A": 2.1, "nearest_vacancy_A": 5.8}], "effective_polar_frequency_per_cm": 274, "ions'_part_of_the_permittivity_33": {"linear": 28.8, "between fields of ±1 MV/cm": 29.1}, "with_the_ions_clamped": {"e33_C_per_m2": 0.5, "C33_GPa": 424}, "ions'_part_of_e33_C_per_m2": {"linear": -0.68, "between strains of ±0.5%": -0.69}}}, "tetragonal (P4₂/nmc)": {"mean_static_permittivity": {"r²SCAN+rVV10": 41.7, "r²SCAN": 54.9, "PBEsol": 47.0, "LDA": 35.7, "HSE06": 53.8}, "static_permittivity's_principal_values": {"r²SCAN+rVV10": [21.1, 50.9, 53.2], "r²SCAN": [21.2, 61.9, 81.5], "PBEsol": [22.8, 58.3, 60.0], "LDA": [23.0, 40.4, 43.7], "HSE06": [21.1, 58.2, 82.2]}, "mean_optical_permittivity": {"r²SCAN+rVV10": 4.95, "r²SCAN": 4.92, "PBEsol": 5.4, "LDA": 5.41, "HSE06": 4.59}, "Hill_bulk_and_shear_moduli_GPa": {"r²SCAN+rVV10": [191, 52]}, "gap_eV": {"r²SCAN+rVV10": 4.18, "r²SCAN": 4.2, "PBEsol": 3.66, "LDA": 3.62, "HSE06": 5.36}, "lattice_constants_A": {"r²SCAN+rVV10": [5.17, 5.12, 5.118], "r²SCAN": [5.192, 5.131, 5.13], "PBEsol": [5.15, 5.106, 5.104], "LDA": [5.092, 5.066, 5.064], "HSE06": [5.169, 5.114, 5.113]}, "share_of_Hf_and_Zr_with_eight_bonds_of_those_that_vacancies_allow": {"r²SCAN+rVV10": 0.95, "r²SCAN": 0.86, "PBEsol": 0.95, "LDA": 0.95, "HSE06": 0.86}, "what_explains_them_in_r²SCAN+rVV10": {"volume_per_cation_site_A3": 33.87, "density_g_per_cm3": 5.978, "by_element": {"Y": {"coordination": 7.6, "bond_A": 2.318, "bader_charge_e": 2.26, "mean_born_charge_e": 3.99, "shift_against_O_pm_per_MV_per_cm": 1.03}, "Zr": {"coordination": 6.8, "bond_A": 2.158, "bader_charge_e": 2.69, "mean_born_charge_e": 5.39, "shift_against_O_pm_per_MV_per_cm": 1.93}, "O": {"coordination": 3.5, "bond_A": 2.173, "bader_charge_e": -1.36, "mean_born_charge_e": -2.69}}, "anions'_mean_tetragonal_shift_along_a_b_c_A": [0.18, 0.0, 0.0], "vacancies'_and_guest_anions'_sites": [{"what": "anion vacancy", "bonded_sites": ["Zr", "Zr", "Zr", "Zr"], "nearest_dopant_A": 4.3, "nearest_vacancy_A": 5.7}, {"what": "anion vacancy", "bonded_sites": ["Zr", "Zr", "Zr", "Zr"], "nearest_dopant_A": 4.0, "nearest_vacancy_A": 5.7}], "effective_polar_frequency_per_cm": 220, "ions'_part_of_the_permittivity_33": {"linear": 47.2, "between fields of ±1 MV/cm": 45.9}}}, "monoclinic (P2₁/c)": {"mean_static_permittivity": {"r²SCAN+rVV10": 18.9, "r²SCAN": 19.4, "PBEsol": 19.7, "LDA": 18.6, "HSE06": 18.7}, "static_permittivity's_principal_values": {"r²SCAN+rVV10": [16.3, 19.3, 21.1], "r²SCAN": [16.7, 19.7, 21.6], "PBEsol": [17.0, 20.1, 22.1], "LDA": [16.0, 18.9, 20.7], "HSE06": [16.4, 18.9, 20.8]}, "mean_optical_permittivity": {"r²SCAN+rVV10": 4.69, "r²SCAN": 4.66, "PBEsol": 5.09, "LDA": 5.08, "HSE06": 4.35}, "Hill_bulk_and_shear_moduli_GPa": {"r²SCAN+rVV10": [189, 83]}, "gap_eV": {"r²SCAN+rVV10": 3.99, "r²SCAN": 4.06, "PBEsol": 3.6, "LDA": 3.54, "HSE06": 5.21}, "lattice_constants_A": {"r²SCAN+rVV10": [5.347, 5.191, 5.226], "r²SCAN": [5.367, 5.206, 5.233], "PBEsol": [5.333, 5.182, 5.218], "LDA": [5.284, 5.142, 5.184], "HSE06": [5.353, 5.198, 5.213]}, "what_explains_them_in_r²SCAN+rVV10": {"angles_deg": [90.0, 90.0, 98.9], "volume_per_cation_site_A3": 35.83, "density_g_per_cm3": 5.651, "by_element": {"Y": {"coordination": 6.1, "bond_A": 2.235, "bader_charge_e": 2.23, "mean_born_charge_e": 3.9, "shift_against_O_pm_per_MV_per_cm": 0.59}, "Zr": {"coordination": 6.5, "bond_A": 2.139, "bader_charge_e": 2.68, "mean_born_charge_e": 5.22, "shift_against_O_pm_per_MV_per_cm": 0.57}, "O": {"coordination": 3.4, "bond_A": 2.149, "bader_charge_e": -1.35, "mean_born_charge_e": -2.61}}, "largest_shear_stress_that_the_held_shape_leaves_GPa": 0.5, "vacancies'_and_guest_anions'_sites": [{"what": "anion vacancy", "bonded_sites": ["Y", "Zr", "Zr"], "nearest_dopant_A": 2.1, "nearest_vacancy_A": 5.7}, {"what": "anion vacancy", "bonded_sites": ["Y", "Y", "Zr"], "nearest_dopant_A": 2.1, "nearest_vacancy_A": 5.7}], "effective_polar_frequency_per_cm": 342, "ions'_part_of_the_permittivity_33": {"linear": 14.6, "between fields of ±1 MV/cm": 14.6}}}}, "changes": {"from": "ZrO2 with Y on 12.5% of the cation sites and compensating vacancies on 3.12% of the O sites, stress-free", "the polar phase's mean static permittivity": {"r²SCAN+rVV10": 2.1, "r²SCAN": 2.8, "PBEsol": 2.5, "LDA": -0.2, "HSE06": 2.8, "methods_agree_on_the_sign": "too close to tell"}, "the polar phase's e33, in C/m²": {"r²SCAN+rVV10": 0.83, "r²SCAN": 0.79, "PBEsol": 0.83, "LDA": 0.74, "HSE06": 0.73, "methods_agree_on_the_sign": "yes"}, "the polar phase's d33 with its plane clamped, in pm/V": {"r²SCAN+rVV10": 2.28, "r²SCAN": 2.17, "PBEsol": 2.36, "LDA": 1.96, "HSE06": 1.94, "methods_agree_on_the_sign": "yes"}, "the tetragonal phase's mean static permittivity": {"r²SCAN+rVV10": 6.9, "r²SCAN": 19.5, "PBEsol": 8.2, "LDA": 3.5, "HSE06": 20.0, "methods_agree_on_the_sign": "yes"}, "the monoclinic phase's mean static permittivity": {"r²SCAN+rVV10": -0.4, "r²SCAN": -0.4, "PBEsol": -0.5, "LDA": -0.4, "HSE06": -0.3, "methods_agree_on_the_sign": "yes"}}, "r²SCAN+rVV10_structure_of_the_polar_phase": {"cell_A": [[10.517, 0.0, 0.0], [0.0, 10.215, 0.0], [0.0, 0.0, 10.278]], "fractional_positions": {"Y": "0.9992 0.9934 0.0028; 0.9955 0.7576 0.7491; 0.7362 0.9996 0.7355; 0.7415 0.7672 0.9809", "Zr": "0.9848 0.9930 0.5001; 0.0134 0.7623 0.2537; 0.0128 0.4896 0.9865; 0.9907 0.5013 0.4927; 0.0167 0.2614 0.7247; 0.0154 0.2599 0.2494; 0.7638 0.9922 0.2473; 0.7336 0.7588 0.5001; 0.7643 0.4931 0.7534; 0.7584 0.4852 0.2652; 0.7366 0.2641 0.0056; 0.7395 0.2566 0.5082; 0.4856 0.9917 0.0026; 0.4815 0.9878 0.5022; 0.5057 0.7519 0.7474; 0.5202 0.7572 0.2472; 0.4855 0.4933 0.0078; 0.4829 0.4921 0.5023; 0.5157 0.2586 0.7593; 0.5163 0.2552 0.2547; 0.2577 0.9842 0.7563; 0.2667 0.9890 0.2537; 0.2328 0.7540 0.0015; 0.2329 0.7596 0.5036; 0.2668 0.4883 0.7538; 0.2669 0.4955 0.2530; 0.2379 0.2533 0.0036; 0.2431 0.2531 0.4953", "O": "0.8669 0.8997 0.8659; 0.8705 0.8717 0.6096; 0.8642 0.8627 0.3720; 0.8852 0.8540 0.1293; 0.8907 0.6040 0.8803; 0.8288 0.6093 0.5924; 0.9237 0.5971 0.3267; 0.8736 0.3383 0.8667; 0.8907 0.3812 0.6206; 0.8632 0.3562 0.3754; 0.8863 0.4021 0.1209; 0.8550 0.1329 0.6160; 0.9295 0.1003 0.3349; 0.8257 0.1145 0.0914; 0.5974 0.8880 0.8702; 0.6172 0.8802 0.6138; 0.6138 0.8918 0.3702; 0.6332 0.9004 0.1228; 0.6693 0.6575 0.8035; 0.5689 0.6502 0.5685; 0.6848 0.6563 0.3262; 0.5897 0.6427 0.0847; 0.6173 0.4028 0.8805; 0.6385 0.3858 0.6306; 0.6170 0.3912 0.3825; 0.6381 0.3894 0.1341; 0.6683 0.1633 0.8496; 0.5866 0.1402 0.5957; 0.6796 0.1528 0.3422; 0.5675 0.1561 0.0866; 0.3603 0.8521 0.8755; 0.3751 0.8567 0.6258; 0.3657 0.8566 0.3762; 0.3897 0.8561 0.1252; 0.4219 0.5929 0.8354; 0.3212 0.5952 0.5853; 0.4334 0.5936 0.3273; 0.3262 0.5960 0.0833; 0.3664 0.3549 0.8763; 0.3893 0.3542 0.6252; 0.3663 0.3599 0.3738; 0.3890 0.3543 0.1259; 0.4138 0.0992 0.8321; 0.3243 0.0941 0.5797; 0.4279 0.0961 0.3327; 0.3143 0.0873 0.0769; 0.1245 0.8742 0.8762; 0.1290 0.8970 0.6231; 0.1159 0.8952 0.3771; 0.1423 0.8836 0.1321; 0.1579 0.6213 0.8526; 0.0765 0.6535 0.5741; 0.1800 0.6556 0.3316; 0.0622 0.6516 0.0883; 0.1217 0.3737 0.8656; 0.1392 0.3884 0.6213; 0.1148 0.3937 0.3706; 0.1481 0.3971 0.1198; 0.1346 0.1282 0.8317; 0.0820 0.1576 0.5651; 0.1819 0.1585 0.3200; 0.0706 0.1760 0.0815"}}, "notes_on_the_results": {"doubts": ["In every method the polar cell lies 29 to 31% of the way from the pure phase to the tetragonal phase, so its piezoelectric constants can be far from an undistorted one's."]}, "run_times": ["one phase's search with PET-MAD, and its r²SCAN+rVV10 relaxations in our DFT code, 6 runs (94 atoms): 1,085 to 4,930 s each on 8 vCPUs (AMD EPYC).", "r²SCAN+rVV10 relaxations and responses to fields and strains, for 3 phases, in our DFT code (94 atoms): 1,821 s on 16 vCPUs (AMD EPYC).", "the phases relaxed again in r²SCAN, in our DFT code, with steps from PET-MAD (94 atoms): 158 s on 8 vCPUs (AMD EPYC).", "r²SCAN relaxations and responses to fields and strains, for 3 phases, in our DFT code (94 atoms): 1,607 s on 16 vCPUs (AMD EPYC).", "the phases relaxed again in PBEsol, in our DFT code, with steps from PET-MAD (94 atoms): 169 s on 8 vCPUs (AMD EPYC).", "PBEsol relaxations and responses to fields and strains, for 3 phases, in our DFT code (94 atoms): 2,368 s on 16 vCPUs (Intel Xeon).", "the phases relaxed again in LDA, in our DFT code, with steps from PET-MAD (94 atoms): 145 s on 8 vCPUs (AMD EPYC).", "LDA relaxations and responses to fields and strains, for 3 phases, in our DFT code (94 atoms): 688 s on 16 vCPUs (AMD EPYC).", "HSE06 relaxations and responses to fields and strains, for 3 phases, in our DFT code (94 atoms): 305 s on one H200."]}